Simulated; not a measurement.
{"formula": "PuAgCd", "space_group": "P-6m2", "property": "optical response and colour of a metal", "method": {"name": "r²SCAN", "program": "dft", "known_error": "In our tests on 21 metals, its reflectance near 633 nm missed the measured one by 4 percentage points in the median, but by 19 to 28 in copper, TiN and AuAl₂, and in an earlier test by 38 in VN."}, "notes": ["The spectrum is that of independent particles, without local fields or spin–orbit coupling. The free electrons' damping isn't calculated, but taken as 0.1 eV. The transitions between bands are smeared by 0.1 eV, and their lifetimes, which would smooth peaks and dips, are left out.", "A reflectance is a flat surface's at normal incidence, and the colour is that of its mirror reflection in daylight. They and ε are means over polarisations. The film is free-standing and has that mean ε, and the sunlight is AM1.5G. The sphere is far smaller than the wavelength, and a value for a range is a mean over photon energy. The dip is the lowest clear local minimum from 390 to 750 nm, and its place is only rough.", "r²SCAN puts the filled d bands of Ag too high, so any transitions from them begin too low, in a true metal by some tenths of an eV. These are the figures of the magnetic order that is given, and can change much with that order. The plasma energy and colour can be far off if the moments are false. Correlation, which makes the electrons of a narrow f band heavier, is left out, so the real plasma energies are probably lower. r²SCAN misplaces the f levels of Pu, so the transitions from or to them are unreliable.", "The lowest plasmon is taken as the first energy at which ε₁ rises through zero with an ε₂ under 2, or under 5 if that zero is sharp. The strongest peak of energy loss can lie far higher. Over 8 eV ε₁ often grazes zero, so the plasmon can be many eV wide, and another zero could have counted. Its energy hasn't been tested against measurement.", "The remaining notes are on the crystal's structure and ground state.", "A partly filled 5f shell has several states in r²SCAN, and a calculation can end in one that is up to 0.1 eV per atom above the lowest, with another gap and another ranking of the magnetic orders. In our tests, r²SCAN's volumes for metals with moments on plutonium ran from 6% too small to 10% too large.", "The ground state's moments on plutonium are the spins alone, without the orbital moments that spin–orbit coupling brings. The real moments on plutonium, and their order, may be quite different, and in many such metals they vanish.", "DFT can miss strong correlation in the 5f bands of plutonium, so the real states at the Fermi level may be quite different.", "r²SCAN can give a metal moments that are too large, or that the real one lacks, and can choose the wrong order."], "structure": {"cell": {"a": 5.084, "c": 2.997}, "sites": [["Pu", "1a", 0, 0, 0], ["Ag", "1d", "1/3", "2/3", 0.5], ["Cd", "1f", "2/3", "1/3", 0.5]], "relaxed_in": "r²SCAN", "starting_structure": "a calculated one from the Open Quantum Materials Database"}, "values": {"unscreened_plasma_energy_of_free_electrons_eV": 3.21, "polarisation_of_plasmon_and_onset": "along c", "lowest_plasmon_eV": 10.72, "interband_onset_eV": null, "reflectance_percent": {"450 nm": 57, "550 nm": 56, "633 nm": 57, "650 nm": 57}, "permittivity_at_633_nm": {"ε1": -3.1, "ε2": 24}, "dip_in_reflectance": {"wavelength_nm": 520, "reflectance_percent": 54}, "interband_ε2": {"0.5 eV": 41, "0.75 eV": 50, "1 eV": 40, "1.25 eV": 32, "1.5 eV": 28, "2 eV": 23, "3 eV": 14, "5 eV": 4.7}, "plasmonic_quality_−ε1/ε2_at_633_nm": 0.13, "colour_CIELAB": {"L*": 80, "a*": 2, "b*": -1, "C*": 3}, "sunlight_absorbed_by_an_opaque_piece_percent": 40, "daylight_through_a_10_nm_film_percent": 21, "width_of_hyperbolic_range_eV": null, "absorption_of_a_small_sphere_in_water_um2_per_um3": {"400 to 700 nm": 15, "700 to 1350 nm": 5.0}, "mean_interband_ε2_from_800_to_2500_nm": 39}, "ground_state": {"method": "r²SCAN", "program": "dft", "energy_above_hull_meV_per_atom": 0, "magnetic_order": "antiferromagnetic"}, "notes_on_the_results": {"notes": ["The free electrons' plasma energy is 3.21 eV (2.7 across c and 4.0 along c). The plasmon is given for light polarised along c, where the crystal conducts best. That polarisation's ε₁ first rises through zero at 0.59 eV, but with an ε₂ of 52 that is too damped to count as a plasmon. The lowest zero that is sharp, or has little loss, is the plasmon at 10.72 eV.", "Up to 8 eV, the mean ε₂ of the transitions between bands has a local peak of 5.1 at 5.3 eV. For light polarised along c, the ε₂ of the transitions between bands is already over 1 at 0.3 eV, the lowest energy that is looked at, so no onset is given. A clear window, in which it stays under 1 just above the plasmon, is looked for only where the plasmon lies under 5 eV.", "At 633 nm, by axis, ε is −0.87 + 18i across c and −7.6 + 35i along c. Depending on the polarisation, it reflects 53% across c and 66% along c, a contrast of 14 points by the unrounded values.", "The absorption of a small sphere of it in water has no strong, clear peak between 0.5 and 5 eV, but rises to 90 μm² per μm³ by 5 eV. The sphere's plasmon needs ε₁ near −3.5 and a small ε₂.", "From 4.62 eV to 5.41 eV, ε₁ is negative for one polarisation and positive for another, and that is the widest of several such stretches. But to count as hyperbolic it has to be larger in size than ε₂ in both, and no such range is 0.05 eV wide. Within that stretch it comes nearest at 4.96 eV, where ε is 1.4 + 5.1i across c and −3.2 + 3.2i along c.", "The order of its spins splits polarisations that the structure makes alike, so its contrast between polarisations and any hyperbolic range may owe something to that order, and aren't given as values."]}, "run_times": {"this_property": ["r²SCAN single point with independent-particle optics (6 atoms, 616 k-points, 63 empty bands, k·p interpolation between the k-points, spin-polarised): 27 min on 16 vCPUs (Intel Xeon)."]}}